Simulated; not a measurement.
{"step": "CH3OH* + Br* → CH3O* + HBr*", "covered_by": "Br*, 7 in the cell, or 6.3 a nm²", "face": "Mo(321)", "about": "Part of a network of reactions for the thermal atomic layer deposition of Mo on itself. The slab was cut from the crystal at rev-vdW-DF2's lattice (a = 3.149 Å), and is 8.2 Å thick, with its lowest 45% of atoms held. It has narrow (110) terraces, between close-packed steps. In rev-vdW-DF2's tests of this slab with Cl, CO and an adatom, a finer k-mesh than the energies' moved an energy of adsorption by up to 0.02 eV (0.9%), a wider cell (where the site was the same) by 0.010 eV (0.5%), and more held layers by 0.007 eV (0.4%), where the percentages are of those energies' mean size.", "method": "Plane-wave PAW DFT in our DFT code. rev-vdW-DF2 made the structures and vibrations, from starts that learned potentials proposed, and r²SCAN+rVV10, optB88-vdW and RPBE are single points on those structures. optB88-vdW is close kin to rev-vdW-DF2, so their agreement shows little. RPBE has no dispersion, so it binds large fragments too weakly, to the slab and to each other. A star marks what is adsorbed. Energies are electronic, with no zero-point energy unless they say so. PET-MAD ran with D3 dispersion. The slab is Mo66, with its lowest 30 atoms held, in a cell of 1.11 nm² by 25 Å, with a dipole correction. Its k-mesh is 2×2 shifted for structures and 3×3 for energies, which are extrapolated from a Gaussian smearing of 0.2 eV. Each energy had a search for lower electronic states. rev-vdW-DF2's also tested for a magnet, and the other methods have spin only where it found one. In a bond or a structure the slab's atoms are marked (s) and the layer's (l), and z is from the slab's highest atom under the layer alone. Atoms count as bonded within 1.22 times the sum of their covalent radii plus 0.1 Å, and hollows of different stacking aren't told apart. Wavenumbers are with the slab held still, so by the reduced mass the stretch of a bond to one of its atoms is too low, by up to about half where that atom is much the lighter. The layer is held still too, so the stretch of a heavy atom's bond to one of its light atoms can be several times too low. The layer's copies are spectators, and whatever the equation names is added to them. Every structure has that same count, which stay whole on the slab but are arranged anew, and its energy is taken against the layer alone, as its own search arranged it, which needn't be the lowest way. What is added can squeeze the spectators into the rest of a small cell, which can cost more than on a wide face at this coverage. Only a metal atom that is added, bare or in a complex, may bond to spectators, and not if one of its ligands is their like. Any other bond to one counts as another species, and so as another step. Whether such a layer would form, or last at a process's temperature, isn't tested here. Each reactant and product is at its lowest found, in a cell of its own with the whole layer.", "the_layer_alone_in_rev-vdW-DF2": {"copies_by_their_bonds": {"Br to 3 Mo": 4, "Br to 2 Mo": 3}}, "search": "The learned potential PET-MAD began 18 scans and 40 guesses with the bonds half made, tried tops in 112 further arrangements of the spectators, and refined the lowest. DFT tried 2 of its lowest paths, and a lower one may exist. Moves between sites, of the spectators too, are taken to be faster than the step.", "known_errors": ["Against 15 barriers of small molecules on Ru, Rh, Ir and NiAl, derived from measurements (three are those of functionals that match molecular beams, one of them RPBE), the mean absolute error was 0.41 eV (46% of the mean size) in rev-vdW-DF2, 0.50 (55%) in r²SCAN+rVV10, 0.35 (39%) in optB88-vdW and 0.16 (18%) in RPBE. On average rev-vdW-DF2 put the 7 from the gas 0.56 eV (77%) too low, the 5 splittings on the surface 0.29 eV (31%) too low and the 3 recombinations 0.28 eV (22%) too high. In rev-vdW-DF2, 29 differences between them of over 0.2 eV (0.87 on average) were 58% off, and 86% had the right sign. So rev-vdW-DF2 missed our pass mark (0.2 eV and 25%, with differences under 50% off and 85% right in sign). RPBE met it. Trends between faces are barely tested. No measured case had a halogen, a precursor or a large ligand, or was on Mo or a silicide.", "That check is of clean faces. Among spectators only two values were checked, water's binding among O on Ru and CO's barrier to burning among O on Rh (with 0.44 of a layer, against the measured 0.5), and the mean absolute error was 0.18 eV (20% of the mean size) in rev-vdW-DF2, 0.33 (37%) in r²SCAN+rVV10, 0.18 (21%) in optB88-vdW and 0.27 (30%) in RPBE. These are too few for a pass.", "A lower arrangement may exist. A fragment that is no step's reactant has seldom had such a start.", "Of 161 random states and tops on covered faces, a search twice as long from another seed found one lower by over 0.1 eV for 29 (18%), by 1.12 eV at most, and only a higher one for 25. It found one for 1 of the 2 that had none.", "In 14 random cases with no spin in the narrower cells, VASP's r²SCAN+rVV10 gave the saddles' heights over their two ends within 0.008 eV of this program's on average (1.0% of their mean size), and 0.04 eV at worst."], "outcome": "The top is a saddle that was converged on DFT's forces, with a negative curvature along its mode. DFT relaxations from its two sides gave the structures before and after it. Those could stop at 0.05 eV/Å, so either may be a shelf and no true minimum.", "top_above_the_reactants_eV": {"covered": {"rev-vdW-DF2": 0.79, "r²SCAN+rVV10": 0.86, "optB88-vdW": 0.74, "RPBE": 0.81, "range": "0.12 eV, 15% of their mean size (0.12 eV without RPBE)"}, "clean": {"rev-vdW-DF2": 1.18, "r²SCAN+rVV10": 1.27, "optB88-vdW": 1.16, "RPBE": 1.28}}, "top_above_the_products_eV": {"covered": {"rev-vdW-DF2": 0.11, "r²SCAN+rVV10": 0.05, "optB88-vdW": 0.12, "RPBE": 0.48, "range": "0.43 eV, 226% of their mean size (0.07 eV without RPBE)"}, "clean": {"rev-vdW-DF2": 0.18, "r²SCAN+rVV10": 0.15, "optB88-vdW": 0.17, "RPBE": 0.2}}, "reaction_energy_eV": {"covered": {"rev-vdW-DF2": 0.69, "r²SCAN+rVV10": 0.81, "optB88-vdW": 0.62, "RPBE": 0.33, "range": "0.48 eV, 78% of their mean size (0.19 eV without RPBE)", "signs": "agree"}, "clean": {"rev-vdW-DF2": 1.0, "r²SCAN+rVV10": 1.12, "optB88-vdW": 0.99, "RPBE": 1.08}}, "rise_of_the_top_from_the_clean_face_eV": {"rev-vdW-DF2": 0.82, "r²SCAN+rVV10": 0.86, "optB88-vdW": 0.8, "RPBE": 1.29, "range": "0.49 eV, 52% of their mean size (0.06 eV without RPBE)", "signs": "agree"}, "rates": {"about": "By transition-state theory, at kT/h over the highest in free energy of the top and the two sides, with no tunnelling, diffusion or count of equivalent paths. Where two fragments meet, a constant is per site, and is to be multiplied by both coverages. The adsorbate's atoms vibrate harmonically on a rigid slab, with imaginary modes and those under 50 cm⁻¹ raised to that, which understates the entropy of what is loosely bound. They leave out the layer's own vibrations and the entropy of its arrangements.", "°C": [200, 300, 400], "forward": {"rev-vdW-DF2_zero_point_change_to_the_top_eV": -0.09, "rev-vdW-DF2_prefactor_over_the_top_at_300_°C_per_s": "4.6e+12", "log10_rate_constant_per_s": {"rev-vdW-DF2": [5.2, 6.5, 7.4], "r²SCAN+rVV10": [4.4, 5.9, 6.9], "optB88-vdW": [5.8, 7.0, 7.8], "RPBE": [5.0, 6.4, 7.3], "range": [1.4, 1.1, 0.9], "range_without_RPBE": [1.4, 1.1, 0.9]}}, "backward": {"rev-vdW-DF2_zero_point_change_to_the_top_eV": 0.04, "rev-vdW-DF2_prefactor_over_the_top_at_300_°C_per_s": "8.0e+10", "log10_rate_constant_per_s": {"rev-vdW-DF2": [9.5, 9.7, 9.8], "r²SCAN+rVV10": [10.0, 10.1, 10.1], "optB88-vdW": [9.3, 9.5, 9.7], "RPBE": [5.5, 6.4, 7.0], "range": [4.5, 3.7, 3.1], "range_without_RPBE": [0.7, 0.6, 0.4]}}}, "in_rev-vdW-DF2": {"apart": {"CH3OH*": "O to 2 Mo", "Br*": "Br to 3 Mo", "HBr*": "it lies clear of the slab", "CH3O*": "O to 2 Mo"}, "along_the_path": {"before": {"eV_against_the_top_on_the_structures_mesh": -0.41, "parting_O5–H6_Å": 0.98, "forming_H6–Br7_Å": 2.44, "bonded": "O to 2 Mo; Br to 3 Mo"}, "top": {"eV_against_the_top_on_the_structures_mesh": 0.0, "parting_O5–H6_Å": 1.15, "forming_H6–Br7_Å": 1.76, "bonded": "O to 2 Mo"}, "after": {"eV_against_the_top_on_the_structures_mesh": -0.2, "parting_O5–H6_Å": 1.9, "forming_H6–Br7_Å": 1.46, "bonded": "O to 2 Mo"}}, "at_the_top": {"bonds_to_the_slab_Å": {"O5–Mo(s)": [2.17, 2.21]}, "own_bonds_Å": {"C1–H2": 1.1, "C1–H3": 1.1, "C1–H4": 1.1, "C1–O5": 1.46, "O5–H6": 1.15, "H6–Br7": 1.76}, "bader_charge_e": -0.64, "bader_charges_e": {"C1": 0.4, "H2": 0.05, "H3": 0.05, "H4": 0.05, "O5": -1.12, "H6": 0.49, "Br7": -0.56}, "work_function_eV": {"the_layer_alone": 4.72, "with_it": 4.92}, "wavenumbers_cm-1": "45i 44 64 104 151 199 234 385 423 889 926 987 1099 1129 1341 1421 1422 1435 2962 3055 3062", "to_the_nearest_spectators_Å": ["H4–Br(l) 2.68", "H3–Br(l) 3.05", "O5–Br(l) 3.05"], "structure_Å": "C1 0.00 0.00 2.56; H2 -0.63 0.41 3.36; H3 0.41 0.80 1.93; H4 0.81 -0.61 2.98; O5 -0.84 -0.85 1.72; H6 -1.43 -1.62 2.32; Br7 -2.39 -3.03 2.81; Mo(s) -2.12 -0.14 0.06; Mo(s) -0.15 -2.05 0.04; Br(l) 1.24 -3.13 2.17; Br(l) -0.01 3.79 1.50; Br(l) -2.91 1.36 2.09"}}, "notes": ["HBr* is bound differently on the clean face (Br to 2 Mo), so the two faces' values are of unlike states."], "run_times": ["a search for a fragment's layers with the learned potential PET-MAD (80 atoms): 1,200 s on 16 vCPUs (AMD EPYC).", "anneals by molecular dynamics, and relaxations with a learned potential, and not DFT (73 atoms): 96 s on one shared H100.", "relaxations with a learned potential, and not DFT (73 atoms): 1 s on one shared H100.", "rev-vdW-DF2 relaxation of a slab in our DFT code, 5 runs (73 atoms): 59 to 90 s each on 16 vCPUs (AMD EPYC).", "rev-vdW-DF2 single point on a slab in our DFT code, with a search for lower electronic states, 3 runs (73 to 80 atoms): 28 to 418 s each on 16 vCPUs (AMD EPYC).", "a search for a fragment's poses with the learned potential PET-MAD (72 atoms): 202 s on 16 vCPUs (Intel Xeon).", "a search for a step's saddles with the learned potential PET-MAD, 2 runs (73 to 80 atoms): 1,435 to 1,651 s each on 16 vCPUs (AMD EPYC).", "a search for a fragment's poses among spectators with the learned potential PET-MAD (79 atoms): 609 s on 16 vCPUs (Intel Xeon).", "rev-vdW-DF2 search for a saddle and its ends in our DFT code, with the learned potential PET-MAD choosing the steps (80 atoms): 652 s on 16 vCPUs (Intel Xeon).", "r²SCAN+rVV10 single point on a slab in our DFT code, with a search for lower electronic states, 2 runs (73 to 80 atoms): 178 to 279 s each on 16 vCPUs (AMD EPYC, Intel Xeon).", "optB88-vdW single point on a slab in our DFT code, with a search for lower electronic states, 2 runs (73 to 80 atoms): 58 to 63 s each on 16 vCPUs (AMD EPYC).", "RPBE single point on a slab in our DFT code, with a search for lower electronic states, 2 runs (73 to 80 atoms): 48 to 87 s each on 16 vCPUs (AMD EPYC, Intel Xeon).", "rev-vdW-DF2 force constants of an adsorbate by finite differences in our DFT code, 2 runs (80 atoms): 252 to 560 s each on 16 vCPUs (AMD EPYC, Intel Xeon)."]}